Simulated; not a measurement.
{"formula": "CaPdPtIn", "space_group": "F-43m", "property": "Bader charges", "method": {"name": "r²SCAN, with Bader's analysis of the density", "program": "our DFT code", "known_error": "In our tests on over 100 crystals, our DFT code's and VASP's mean charges of an element differed by 0.01 e in the median, and by about 0.3 e at most, in perchlorates, where our DFT code's match a calculation with all the electrons."}, "notes": ["A Bader charge is not an oxidation state: in a salt it's usually smaller, and in an alloy it also counts how the atoms share the space.", "Our own script averages the atoms' charges, and gives any maximum of the density on a bond between two like atoms of a non-metal or metalloid to those atoms.", "Electrons between the atoms, as in an electride, count as an atom's unless the density has a maximum there.", "The values leave out spin–orbit coupling."], "values": {"mean_charges_e": {"Ca": 1.35, "Pd": -0.64, "Pt": -1.24, "In": 0.54}, "mean_basin_volumes_Å3": {"Ca": 11.6, "Pd": 20.9, "Pt": 25.1, "In": 18.0}}, "structure": {"cell": {"a": 6.715}, "sites": [["Ca", "4a", 0, 0, 0], ["Pd", "4c", 0.25, 0.25, 0.25], ["Pt", "4d", 0.75, 0.75, 0.75], ["In", "4b", 0.5, 0.5, 0.5]], "relaxed_in": "r²SCAN", "starting_structure": "a calculated one from the Alexandria database"}, "ground_state": {"method": "r²SCAN", "program": "our DFT code", "energy_above_hull_meV_per_atom": 116, "magnetic_order": "none"}, "run_times": {"this_property": ["Our DFT code, r²SCAN single point with Bader charges (4 atoms, 14×14×14 k-mesh): 26 s on 4 vCPUs (Intel Xeon)."]}}